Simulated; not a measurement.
{"formula": "ThCr2Ge2", "space_group": "I4/mmm", "property": "magnetocrystalline anisotropy and orbital moments", "method": {"name": "r²SCAN with spin–orbit coupling, in the projected form, by second variation, summed by tetrahedra", "program": "dft", "known_error": "On 20 ferromagnetic metals in our tests, given their measured structures and orders, it had the measured easy direction for 16 and the anisotropy constant within a factor of two for 10, but another order can reverse its sign. r²SCAN has no unique form for spins that can tilt. On 60 random magnets with small cells, in the DFT code but with smearing, older PAW data and coarser k-meshes, the spin–orbit part in its multicollinear form, which we trust less, differed from the projected form's by a median of 21%, and had the other sign for 6. In the projected form, second variation came within 10% of self-consistent runs for 56 of the 58 of those that had both."}, "notes": ["In the calculated order, spins are opposed in all of the Cr–Cr pairs at 2.97 Å and in none at 4.20 Å. The real crystal's pattern can be another.", "The anisotropy is for 0 K, and includes the dipolar energy. We haven't tested the orbital moments against measurements.", "The remaining notes are on the crystal's structure and ground state.", "r²SCAN can give a metal moments that are too large, or that the real one lacks, and can choose the wrong order.", "r²SCAN's large moments on Cr made several metals' volumes over 5% too large in our tests."], "caution": "Some of these results are doubtful; see the notes after them.", "structure": {"cell": {"a": 4.197, "c": 10.775}, "sites": [["Th", "2a", 0, 0, 0], ["Cr", "4d", 0, 0.5, 0.25], ["Ge", "4e", 0, 0, 0.3835]], "relaxed_in": "r²SCAN", "starting_structure": "a calculated one from the Materials Project"}, "values": {"anisotropy_constant_MJ_per_m3": 0.27, "anisotropy_energy_meV_per_magnetic_atom": 0.079, "easy_axis": "c", "direction_is_clear_of_the_k_point_error": true, "orbital_moments_μB": {"spins along c": {"Cr": -0.027}, "spins along a": {"Cr": -0.03}}}, "ground_state": {"method": "r²SCAN", "program": "dft", "energy_above_hull_meV_per_atom": 0, "magnetic_order": "antiferromagnetic"}, "notes_on_the_results": {"notes": ["Spin–orbit coupling is added to the collinear state by second variation. In r²SCAN the spin moments within atomic spheres are Cr ±3.18 μB.", "The easy axis is c. Spins at right angles to it, along a, cost 0.079 meV per magnetic atom more, so K = 0.266 MJ/m³, to within about 0.007 from the k-points and how they are summed.", "In meV per magnetic atom, the energy along a less that along c is made of +0.034 from spin–orbit coupling in second variation with smearing, −0.004 from removing the smearing and +0.049 from the dipolar fields between the atoms (without a sample's shape). Half the change in each element's spin–orbit energy is Th +0.138, Cr −0.012, Ge −0.107. That splits what two elements cause together equally between them, and would add up to the first part if second order were exact.", "Orbital moments are means over a site's atoms, projected on orthogonalised (Löwdin) atomic orbitals, in second variation, and positive where parallel to the atom's spin.", "The elements' parts nearly cancel, so second variation may be far off a self-consistent result.", "The dipolar part is summed over the spin density of the run without spin–orbit coupling. It leaves out each atom's field on itself, taking an atom to be all the points that lie nearest to it. With touching spheres as the atoms, it would be +0.052 meV per magnetic atom, in place of +0.049.", "In its projected form, r²SCAN sees the spin density only along the direction that is being tested, so a tilt of the spins away from that direction has no exchange field.", "The finest k-mesh has 4,096 points. The directions' energies are summed on it by tetrahedra, which have no smearing but converge more slowly with the k-mesh. The density, the spin and orbital moments and the elements' shares have a Gaussian smearing of 0.1 eV. The PAW data and the cutoff, of 528 eV, are the defaults of the DFT code."]}, "run_times": {"this_property": ["r²SCAN single point (5 atoms, 512 k-points, spin-polarised): 75 s on 4 vCPUs (Intel Xeon).", "NumPy and SciPy, dipolar sum over the spin density: 7 s on 4 vCPUs (Intel Xeon).", "r²SCAN single point with force-theorem magnetic anisotropy, continued from the converged state, 2 runs (5 atoms, 512 k-points, spin-polarised): 5.5 min and 14 min (4,096-point k-mesh for the non-self-consistent bands) on 4 vCPUs (Intel Xeon).", "Together these used 85 vCPU-minutes."]}}